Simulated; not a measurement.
{"formula": "BaAu2InS4", "space_group": "I222", "property": "electric field gradients and quadrupole couplings", "method": {"name": "r²SCAN+rVV10", "program": "dft", "known_error": "These runs use's own PAW data, which differ from the ground state's."}, "notes": ["The gradients are for atoms at rest. Vzz is the tensor's principal value of largest size. A coupling is the size of eQVzz/h, for the isotope's tabulated quadrupole moment Q (Stone, IAEA, INDC(NDS)-0833, 2021).", "Spin–orbit coupling is left out, which can move the gradients at and beside Au and In. In our tests it moved some heavy elements' by next to nothing, and Bi's in Bi₂Se₃ by over half."], "caution": "Some of these results are doubtful; see the notes after them.", "structure": {"cell": {"a": 6.758, "b": 7.081, "c": 8.055}, "sites": [["Ba", "2a", 0, 0, 0], ["Au", "4j", 0, 0.5, 0.1771], ["In", "2c", 0, 0, 0.5], ["S", "8k", 0.2158, 0.1967, 0.322]], "relaxed_in": "r²SCAN+rVV10", "starting_structure": "a calculated one from the Alexandria database"}, "values": {"sites": {"Ba": {"Vzz_1e21_V_per_m2": 1.97, "asymmetry": 0.59, "isotope": "137Ba", "quadrupole_coupling_size_MHz": 11.2, "highest_NQR_line_MHz": 5.94}, "Au": {"Vzz_1e21_V_per_m2": -28.6, "asymmetry": 0.16, "Vzz_axis": "towards a neighbouring S", "isotope": "197Au", "quadrupole_coupling_size_MHz": 378, "highest_NQR_line_MHz": 190}, "In": {"Vzz_1e21_V_per_m2": -0.6, "asymmetry": 0.01, "isotope": "115In", "quadrupole_coupling_size_MHz": 11.1, "highest_NQR_line_MHz": 1.85}, "S": {"Vzz_1e21_V_per_m2": -13.3, "asymmetry": 0.52, "isotope": "33S", "quadrupole_coupling_size_MHz": 22.3, "highest_NQR_line_MHz": 11.6}}}, "ground_state": {"method": "r²SCAN+rVV10", "program": "dft", "energy_above_hull_meV_per_atom": 57, "magnetic_order": "none"}, "notes_on_the_results": {"notes": ["By Löwdin's projections in the DFT code, Au's d orbitals hold 9.61 electrons, and dxy + dx²−y² − (dxz + dyz)/2 − dz² is +0.26, with z along the axis of Vzz. These counts move charge from anions to cations, so they compare only between sites with like neighbours, and to about 0.03 electron. A positive imbalance makes Vzz more positive, but uneven p orbitals, which aren't counted, often outweigh it.", "The gradient at Au is less sure than the known error says. Those of linear gold(I) were 11 to 38% too small, and those of square-planar gold(III) up to 1.9 mm/s off, most of all where the measured one is near zero.", "At Ba, In and S, a coarser mesh of k-points may change the gradient by up to a quarter, or by 0.04 × 10²¹ V/m² where it is small."]}, "run_times": {"this_property": ["r²SCAN+rVV10 single point with electric field gradients (8 atoms, 13×13×13 k-mesh): 1.7 min on 4 vCPUs (Intel Xeon).", "r²SCAN+rVV10 single point with electric field gradients on a coarser k-mesh as a check (8 atoms, 10×10×10 k-mesh): 42 s on 4 vCPUs (Intel Xeon).", "r²SCAN+rVV10 single point (8 atoms, 500 k-points): 13 s on 16 vCPUs (AMD EPYC).", "Together these used 13 vCPU-minutes."]}}